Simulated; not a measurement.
{"defect": "Hf in place of Al", "place": "2.1 Å into the amorphous Al₂O₃ from interface 1, amorphous HfO₂ under amorphous Al₂O₃", "stack": "amorphous HfO₂ on amorphous Al₂O₃", "series": ["Hf on the Al site of amorphous Al₂O₃ in a stack of amorphous HfO₂ on amorphous Al₂O₃, by its depth at interface 1, amorphous HfO₂ under amorphous Al₂O₃"], "model": "The clean cell has 250 atoms and is 11.0 × 11.0 Å in the plane. It repeats 12 Å of amorphous HfO₂ and 11 Å of amorphous Al₂O₃, with no vacuum. The periodic stack has 12 Å of amorphous HfO₂ and 11 Å of amorphous Al₂O₃, with two abrupt interfaces and no hydrogen. Both glasses were melted and quenched together, with walls to keep their cations from mixing, on the learned potential NEP89, and then annealed on the learned potential PET-MAD, while a restraint kept the layers from polarising along the normal. This one was chosen from 8 that r²SCAN relaxed, by their energies, gaps, built-in fields and odd coordinations. r²SCAN aged it by keeping whichever of 210 local disturbances lowered it, and relaxed its atoms and its period at a fixed area. It is one model of many possible local structures.", "method": "Plane-wave PAW DFT in our DFT code, with waves that fade out about a cutoff of 510 eV and end at 561, the one k-point (¼, ¼, ¼) and 0.01 eV of Gaussian smearing. The meta-GGA r²SCAN and the screened hybrid HSE06 each relaxed all the atoms, at a fixed lattice. The learned potential PET-MAD, which knows no charge, relaxed 46 starts near this site and proposed 12 forms. Rough neutral single points, and then the relaxed states' orbitals, suggested which charges could be stable with the Fermi level between about -0.2 and 5.6 eV on HSE06's scale below. No charge past ±4 was tried, nor past ±2 in a cell that differs from the clean one only by an O atom or an added H. r²SCAN relaxed the likeliest forms, and some that were built by rule, with the charge +1 or 0. In each charge that it held, it also relaxed any new form among the lowest two that another learned potential found from those forms and 32 or more distortions. That search had two rounds, whose starts and forms are counted together, repeats included. The second had more and other distortions, and handed up to twice as many forms to r²SCAN. HSE06 relaxed the lowest of them and further starts, with the charge +1, 0 or −1. Each charge's lowest state was then solved again, in every functional, with a free spin and a search for lower electronic states. A charge counts only if it stays at the defect. Its periodic images are removed by this study's own solution of Komsa and Pasquarello's model, with a Gaussian charge and a fitted dipole between layers of calculated permittivity, lined up at the far atoms. As a check, HSE06 relaxed each state again in a cell of twice the area, without that search. A layer's band edges are calculated apart, in the same functional on a k-mesh, and lined up by the potential at its inner atoms. They are the bulk material's, and lack a thin layer's confinement, though a monolayer's are those of the lone sheet. A crystal's have r²SCAN's shift from spin–orbit coupling, which nothing else has, and a glass's lie in the tails of its bands. No energy has vibrations or temperature.", "known_errors": "Against 10 measured levels of dangling bonds at Si and SiC under SiO₂, HSE06 was 0.58 eV off on average (28% of the gap). That failed our check, as it did no better between like cases than predicting no change. On Si its +1/0 levels were on average 0.31 eV too low (28%), and its 0/−1 levels 0.13 eV too high (12%). On SiC those of a C adatom over a second-layer C, which may not be the measured centre, were 2.01 eV too high (62%). Against 46 measured levels of main-group defects in bulk crystals, placed in the middle of such stacks' channels, HSE06 gave a value for 43, and was 0.13 eV off on average (7% of the gap). That missed our marks, but beat predicting no change between like cases. Against 24 measured levels of transition metals placed likewise, HSE06 was 0.18 eV off on average (13% of the gap). That passed our check. Against 9 measured levels in insulators, which are less surely assigned, HSE06 gave a value for 7, and was 0.54 eV off on average (8% of the insulator's calculated gap), mostly too low. That missed our marks, but beat predicting no change between like cases. Against 36 measured valence offsets at insulators, HSE06 was 0.73 eV off on average (36% of their size), mostly too low. That missed our marks, but beat predicting no change between like cases. HSE06's isotropic hyperfine couplings were a median of 22% from 9 measured ones. That missed our marks, but beat predicting no change between like cases. This stack's HSE06 barrier for electrons from amorphous HfO₂ into amorphous Al₂O₃, as a mean over its interfaces, is 0.35 eV (126%) under the difference of their measured barriers on Si, and has the opposite sign, so which side's band edge is the higher is probably wrong here. A 4×4 k-mesh moved r²SCAN's formation energies of seven defects by up to 0.03 eV (about 1%) in a stack on Si that is 12 Å wide, and a Si vacancy's by 0.18 eV (about 5%) in one of 11 Å. The search for forms had one round unless the method says two, and it can miss a lower one, above all in a glass. After one round, a harder search put some charge over 0.1 eV lower in r²SCAN in 18 of 70 random defects, by 0.55 eV on average (19% of those formation energies) and up to 1.3. After two, a third round did so in 8 of 50 others, by 0.47 eV on average (23% of those formation energies) and up to 1.0. A state with fewer than two unpaired electrons had our DFT code's light search for lower electronic states, and its standard one lowered none of 180 such states. In 139 defects, VASP's r²SCAN levels on the same structures differed by 0.02 eV on average (0.8% of the first layer's HSE06 gap).", "notes": ["A level within about 1 eV of an edge of amorphous Al₂O₃ may be that of a carrier which the glass traps by itself, beside the defect.", "In HSE06 the conduction band of amorphous Al₂O₃ reaches into the gap of amorphous HfO₂, to 5.37 eV, so a level or a Fermi level over that lies in that band."], "conventions": "Edges, levels and orbitals count from each functional's own valence edge of amorphous HfO₂, where that layer comes nearest to the defect. A formation energy has the Fermi level there, and exchanges atoms with hcp Hf and fcc Al. A solid element has its r²SCAN structure, a dense k-mesh, and no spin unless it's Cr, Mn, Fe, Co or Ni. A hybrid's energy for a metal is a doubtful zero, as the program often warned there of an unstable state, and its search lowered Co and Ni by 0.1 to 0.3 eV an atom. Atoms keep their numbers in the clean stack. The near atoms' places count from the defect's centre, with z across the layers. Each is at its periodic image nearest that, so a bond may cross the cell's edge. An IAO charge is an atom's charge in our DFT code's intrinsic atomic orbitals. A distortion includes any shift of whole layers against each other, which so small a cell can exaggerate.", "the_site_in_the_clean_stack_in_HSE06": {"atoms": [{"atom": "Al124", "bonds_angstrom": ["O 1.783", "O 1.793", "O 1.927", "O 1.944", "O 1.964"], "iao_charge": 1.31}]}, "band_edges_eV": {"HSE06": {"amorphous HfO₂": {"valence": 0.0, "conduction": 5.55}, "amorphous Al₂O₃": {"valence": -0.07, "conduction": 5.37}}, "HISS": {"amorphous HfO₂": {"valence": 0.0, "conduction": 6.36}, "amorphous Al₂O₃": {"valence": -0.15, "conduction": 6.36}}, "TASK": {"amorphous HfO₂": {"valence": 0.0, "conduction": 5.32}, "amorphous Al₂O₃": {"valence": -0.01, "conduction": 6.1}}, "r²SCAN": {"amorphous HfO₂": {"valence": 0.0, "conduction": 4.44}, "amorphous Al₂O₃": {"valence": -0.01, "conduction": 4.36}}}, "lowest held charges as the Fermi level rises through the gap of amorphous HfO₂": {"HSE06": ["+1", "0"], "HISS": ["+1", "0"], "TASK": ["+1", "0"], "r²SCAN": ["+1"]}, "charge_transition_levels": [{"charges": "+1/0", "eV": {"HSE06": 5.4, "HISS": 6.06, "TASK": 5.17}, "against amorphous HfO₂": {"in the gap": ["HSE06", "HISS", "TASK"]}, "in_HSE06": {"both_charges_can_be_the_lowest": true, "from the edges of amorphous HfO₂, eV": {"over_valence": 5.4, "under_conduction": 0.15}, "from the edges of amorphous Al₂O₃, eV": {"over_valence": 5.47, "under_conduction": -0.04}, "at the fixed atoms of charge 0": {"vertical_level_eV": 3.84, "relaxation_energy_eV": 1.56}, "eV in a cell of twice the area": 5.37}}], "charge_states": [{"charge": "+1", "formation_energy_eV": {"HSE06": -4.43, "HISS": -5.06, "r²SCAN": -3.66}, "in_HSE06": {"net_spin_moment_mu_B": 0, "atoms": [{"atom": "Hf251", "bonds_angstrom": {"O220": 1.97, "O88": 2.047, "O228": 2.138, "O176": 2.191, "O232": 2.265, "O245": 2.348, "O95": 2.424, "O74": 2.53}, "iao_charge": 1.66}], "new_bonds_angstrom": {"O74–Hf251": 2.53, "O88–Hf251": 2.05, "O95–Hf251": 2.42, "O176–Hf251": 2.19, "O220–Hf251": 1.97, "O228–Hf251": 2.14, "O232–Hf251": 2.27, "O245–Hf251": 2.35}, "largest_move_of_a_host_atom_angstrom": {"within 5 Å": 0.58, "beyond": 0.25}, "included_correction_for_periodic_images_eV": 0.09, "near_atoms_angstrom": {"Hf251": [-0.08, -0.06, -0.16], "O220": [-0.43, -1.91, 0.43], "O176": [-0.49, 0.77, 1.83], "O88": [-0.73, 0.1, -2.09], "O228": [-2.21, 0.14, -0.15], "O232": [0.09, 2.18, -0.43], "O95": [1.72, -0.71, 1.32], "O245": [2.12, 0.4, -0.81], "O74": [1.05, -1.67, -1.75], "Al163": [1.29, 0.77, 2.52], "Al158": [1.71, 2.05, -1.3], "Al155": [1.26, -2.53, 0.93], "Al131": [-2.47, 0.35, -1.91], "Al156": [2.74, -1.16, -1.71], "Al134": [-1.5, 2.93, -1.05], "Al133": [-0.73, 2.83, 1.86], "Al132": [-0.92, -3.31, -0.66]}}, "change of HSE06's formation energy in a cell of twice the area, eV": -0.02}, {"charge": "0", "formation_energy_eV": {"HSE06": 0.97, "HISS": 1.0}, "in_HSE06": {"net_spin_moment_mu_B": 1, "atoms": [{"atom": "Hf251", "bonds_angstrom": {"O220": 2.015, "O88": 2.138, "O176": 2.166, "O228": 2.202, "O232": 2.271, "O95": 2.36, "O245": 2.468, "O74": 2.764}, "iao_charge": 1.41}], "new_bonds_angstrom": {"O74–Hf251": 2.76, "O88–Hf251": 2.14, "O95–Hf251": 2.36, "O176–Hf251": 2.17, "O220–Hf251": 2.02, "O228–Hf251": 2.2, "O232–Hf251": 2.27, "O245–Hf251": 2.47}, "largest_move_of_a_host_atom_angstrom": {"within 5 Å": 0.39, "beyond": 0.14}, "hirshfeld_spins": {"Hf251": 0.43, "Al163": 0.18}, "hyperfine_couplings_MHz": [{"atom": "Al163", "isotope": "Al-27", "isotropic": 276.9, "principal_values": [259.4, 260.1, 311.2]}, {"atom": "O95", "isotope": "O-17", "isotropic": -75.1, "principal_values": [-88.9, -68.5, -67.9]}, {"atom": "O176", "isotope": "O-17", "isotropic": -24.9, "principal_values": [-37.1, -19.1, -18.7]}, {"atom": "O232", "isotope": "O-17", "isotropic": -25.5, "principal_values": [-34.1, -21.3, -21.0]}], "localised_orbitals": [{"eV": 4.49, "spin": "up", "filling": 1.0, "share_on_the_near_atoms": 0.88, "largest_shares": {"Hf251": 0.35, "Al163": 0.19, "O95": 0.08, "O176": 0.06}}], "included_correction_for_periodic_images_eV": 0.0, "near_atoms_angstrom": {"Hf251": [0.0, 0.0, 0.0], "O220": [-0.38, -1.93, 0.42], "O88": [-0.63, 0.11, -2.04], "O176": [-0.6, 0.84, 1.9], "O228": [-2.2, 0.13, -0.12], "O232": [0.13, 2.22, -0.47], "O95": [1.76, -0.86, 1.31], "O245": [2.3, 0.32, -0.83], "O74": [1.12, -1.75, -1.82], "Al163": [1.26, 0.84, 2.43], "Al158": [1.77, 1.98, -1.25], "Al155": [1.27, -2.58, 0.92], "Al131": [-2.37, 0.3, -1.88], "Al134": [-1.46, 2.92, -1.06], "Al132": [-0.88, -3.3, -0.66], "Al156": [2.81, -1.24, -1.74], "Al133": [-0.78, 2.86, 1.93]}}, "change of HSE06's formation energy in a cell of twice the area, eV": -0.05}], "to_add_to_HSE06's_formation_energies_eV": {"with Hf from amorphous HfO₂ that is in equilibrium with the element O": 10.39, "with Al from amorphous Al₂O₃ that is in equilibrium with the element O": -7.49}, "charges_tried_and_not_held": {"HSE06": {"−1": "an electron lay in the stack's own empty states, wholly or in part"}, "r²SCAN": {"0": "an electron lay in the stack's own empty states, wholly or in part"}}, "agreement_of_the_functionals": {"formation_energies_of_one_sign": "2 of 2"}, "run_times": ["r²SCAN relaxation in our DFT code, 6 runs (250 atoms): 68 to 820 s each on 16 vCPUs (AMD EPYC, Intel Xeon, Intel Xeon 6975P-C).", "search of the defect's forms with the learned potential PET-MAD, 2 runs (250 atoms): 188 to 315 s each on 16 vCPUs (AMD EPYC).", "r²SCAN single point with a search for lower states in our DFT code, 2 runs (250 atoms): 219 to 233 s each on 16 vCPUs (AMD EPYC).", "r²SCAN rough single points on the proposed forms in our DFT code, 2 runs (250 atoms): 97 to 147 s each on 16 vCPUs (AMD EPYC).", "relaxations with a learned potential, and not DFT, 2 runs (250 atoms): 6 to 15 s each on one shared H100.", "r²SCAN relaxation in our DFT code, 2 runs (250 atoms): 14 to 16 s each on one H100.", "HSE06 relaxation in our DFT code (250 atoms): 497 s on 16 vCPUs (AMD EPYC).", "HSE06 single point with a search for lower states in our DFT code (250 atoms): 50 s on one H200.", "HSE06 relaxation in our DFT code, 5 runs (250 to 500 atoms): 25 to 138 s each on one H100.", "HSE06 single point with a search for lower states in our DFT code, 3 runs (250 atoms): 46 to 50 s each on one H100.", "HISS single point with a search for lower states in our DFT code, 2 runs (250 atoms): 65 to 82 s each on one H100.", "HISS single point with a search for lower states in our DFT code (250 atoms): 88 s on one H200.", "TASK single point with a search for lower states in our DFT code, 2 runs (250 atoms): 15 s each on one H100.", "TASK single point with a search for lower states in our DFT code (250 atoms): 205 s on 16 vCPUs (AMD EPYC).", "HSE06 relaxation in our DFT code (500 atoms): 27 s on one H200."]}